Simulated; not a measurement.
{"formula": "Y2MgPt3Ga4", "space_group": "P-4m2", "property": "optical response and colour of a metal", "method": {"name": "r²SCAN", "program": "dft", "known_error": "In our tests on 21 metals, its reflectance near 633 nm missed the measured one by 4 percentage points in the median, but by 19 to 28 in copper, TiN and AuAl₂, and in an earlier test by 38 in VN."}, "notes": ["The spectrum is that of independent particles, without local fields or spin–orbit coupling. The free electrons' damping isn't calculated, but taken as 0.1 eV. The transitions between bands are smeared by 0.1 eV, and their lifetimes, which would smooth peaks and dips, are left out.", "A reflectance is a flat surface's at normal incidence, and the colour is that of its mirror reflection in daylight. They and ε are means over polarisations. The film is free-standing and has that mean ε, and the sunlight is AM1.5G. The sphere is far smaller than the wavelength, and a value for a range is a mean over photon energy.", "The lowest plasmon is taken as the first energy at which ε₁ rises through zero with an ε₂ under 2, or under 5 if that zero is sharp. The strongest peak of energy loss can lie far higher. Over 8 eV ε₁ often grazes zero, so the plasmon can be many eV wide, and another zero could have counted. Its energy hasn't been tested against measurement."], "values": {"unscreened_plasma_energy_of_free_electrons_eV": 4.88, "least_unscreened_plasma_energy_over_polarisations_eV": 2.78, "polarisation_of_plasmon_and_onset": "across c", "lowest_plasmon_eV": 14.57, "interband_onset_eV": null, "reflectance_percent": {"450 nm": 44, "550 nm": 52, "633 nm": 62, "650 nm": 65}, "permittivity_at_633_nm": {"ε1": -8.3, "ε2": 11}, "interband_ε2": {"0.5 eV": 100, "0.75 eV": 53, "1 eV": 30, "1.25 eV": 21, "1.5 eV": 19, "2 eV": 10, "3 eV": 8.9, "5 eV": 7.6}, "plasmonic_quality_−ε1/ε2_at_633_nm": 0.77, "colour_CIELAB": {"L*": 77, "a*": 5, "b*": 9, "C*": 10}, "sunlight_absorbed_by_an_opaque_piece_percent": 36, "daylight_through_a_10_nm_film_percent": 39, "width_of_hyperbolic_range_eV": 0.0, "absorption_of_a_small_sphere_in_water_um2_per_um3": {"400 to 700 nm": 25, "700 to 1350 nm": 5.2}, "mean_interband_ε2_from_800_to_2500_nm": 39}, "structure": {"cell": {"a": 4.128, "c": 11.007}, "sites": [["Y", "2g", 0, 0.5, 0.261], ["Mg", "1a", 0, 0, 0], ["Pt", "1b", 0.5, 0.5, 0], ["Pt", "2g", 0, 0.5, 0.633], ["Ga", "1c", 0.5, 0.5, 0.5], ["Ga", "1d", 0, 0, 0.5], ["Ga", "2g", 0, 0.5, 0.8545]], "relaxed_in": "r²SCAN", "starting_structure": "a calculated one from the Alexandria database"}, "ground_state": {"method": "r²SCAN", "program": "dft", "energy_above_hull_meV_per_atom": 70, "magnetic_order": "none"}, "notes_on_the_results": {"notes": ["The free electrons' plasma energy is 4.88 eV (5.6 across c and 2.8 along c). The plasmon is given for light polarised across c, where the crystal conducts best. That polarisation's ε₁ first rises through zero at 3.39 eV, but with an ε₂ of 7.8 that is too damped to count as a plasmon. The lowest zero that is sharp, or has little loss, is the plasmon at 14.57 eV.", "Up to 8 eV, the mean ε₂ of the transitions between bands has a local peak of 10 at 4.0 eV. For light polarised across c, the ε₂ of the transitions between bands is already over 1 at 0.3 eV, the lowest energy that is looked at, so no onset is given. A clear window, in which it stays under 1 just above the plasmon, is looked for only where the plasmon lies under 5 eV.", "At 633 nm, by axis, ε is −6.1 + 8.9i across c and −12 + 14i along c. Depending on the polarisation, it reflects 59% across c and 69% along c, a contrast of 10 points.", "The absorption of a small sphere of it in water has no strong, clear peak between 0.5 and 5 eV, but rises to 65 μm² per μm³ by 5 eV. The sphere's plasmon needs ε₁ near −3.5 and a small ε₂.", "From 3.95 eV to 4.70 eV, ε₁ is negative for one polarisation and positive for another, and that is the widest of several such stretches. But to count as hyperbolic it has to be larger in size than ε₂ in both, and no such range is 0.05 eV wide. Within that stretch it comes nearest at 4.03 eV, where ε is 0.91 + 8.4i across c and −1.5 + 14i along c."]}, "run_times": {"this_property": ["r²SCAN single point with independent-particle optics (10 atoms, 324 k-points, 162-point k-mesh for the optics, 153 bands, k·p interpolation between the k-points): 96 s on 4 vCPUs (AMD EPYC)."]}}